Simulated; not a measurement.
{"material": "amorphous SiO₂/largely crystalline HfO₂ with an oxide layer of 75% Gd and 25% Ge", "family": "dipole layers between amorphous silica and largely crystalline hafnia", "design": {"dopant": "Ge", "codopant": "Gd", "share": 75}, "added_cations_1e14_per_cm2": {"Gd": 5.44, "Ge": 1.81}, "method": "Learned potentials made this structure. NEP89 quenched the two films, and PET-MAD relaxed them, and then, with every mass set to 25 u, melted the middle of the stack at 5000 K, held it at 3200 K for 4.5 ps, cooled it to 1400 K in 9 ps and then to 100 K, and relaxed it. r²SCAN in VASP at 420 eV (PAW, Γ point, dipole correction) then relaxed it for up to 12 steps, towards 0.12 eV/Å. Atoms tagged 0 stayed where the potentials put them, and those tagged 2 moved as one body. A threshold shift is the vacuum step of a blank, which is the same stack with a layer of HfO₂, less this stack's. The learned potential is poor for open 4f shells, so it melted Y in place of Gd, and only the DFT relaxation tells the two apart. There Gd is trivalent, with its 4f electrons held in the core, so their levels are left out of the gap. Our DFT code has no PAW file of Eu, Gd or Yb with 4f in the core, so VASP calculated these cells. The undoped ones are our DFT code's.", "check_against_measurements": "This method missed its check: for six elements, differences between mean shifts were 0.32 V off, where 0.25 was allowed and predicting no change gives 0.44. That supports a large change's direction, and not its size. The other quantities are unchecked. Measured with Gd alone, in other stacks: about −0.35 V from a cap of unknown dose, though +0.11 V without the gate's silicon overlayer (Caraveo-Frescas et al., Applied Physics Letters, 2012). No measured shift was compared for Ge.", "limits": "There is no silicon channel, gate metal or fixed charge, and the layer was put at the interface by hand. The potentials have no explicit long-range electrostatics. PET-MAD's energies favour large dipoles more than r²SCAN's do, so it probably exaggerates differences between layers. The slab's free faces can set its gap. The melt's height is fixed by an assumed volume for each oxide, which the added thickness mostly repeats.", "note": "This is one small glass. Its step scatters from glass to glass by 0.6 to 1.2 V, depending on the layer, so only the mean of many is a prediction. A state's shares are of its weight inside VASP's PAW spheres, and another division would give other shares.", "zero_of_the_shifts": "The blank only adds HfO₂ to HfO₂, which should shift nothing, yet its vacuum step lies 0.26 ± 0.05 V from that of the stack with no layer, for an unknown cause. So the zero of these shifts is unsure by about that much, and those from the blank were mostly more negative than the measured ones.", "threshold_shift_of_all_cells_V": {"mean": -0.382, "standard_error": 0.074, "cells": 127, "mean_from_the_stack_with_no_layer": -0.122}, "r2SCAN": {"vacuum_step_hafnia_less_silica_eV": -0.497, "slab_gap_eV": 4.17, "highest_filled_state_shares": {"O": 0.93, "Si": 0.0, "Hf": 0.07, "Gd": 0.0, "Ge": 0.0}, "lowest_empty_state_shares": {"O": 0.24, "Si": 0.01, "Hf": 0.54, "Gd": 0.16, "Ge": 0.05}, "threshold_shift_V": -1.111, "largest_force_left_eV_per_angstrom": 0.191, "dopants": {"Gd": {"effective_coordination_number": 4.91, "oxygen_bond_angstrom": 2.267, "share_of_its_oxygens_on_Si": 0.57, "share_of_its_oxygens_on_Hf": 0.48}, "Ge": {"effective_coordination_number": 3.91, "oxygen_bond_angstrom": 1.759, "share_of_its_oxygens_on_Si": 0.12, "share_of_its_oxygens_on_Hf": 0.75}}, "Si_O_Si_bridges": 40, "oxygens_on_one_Si": 16, "O_O_bonds": 0}, "structure_from_the_learned_potentials": {"cell_angstrom": [10.5, 10.5, 29.0], "elements": "O O O Si O Si O Si O O O Si Si O Si O Si O O Si O O O Si Si O O O Si Si O Si O Si O Si O Si O Si O O Si O Si O O O O Si O O O O O O O O O O Si O Si O Si O O O O O Si O Hf Hf O Hf O O O O O O Hf O Hf Hf O Hf O Hf O O O O O Hf Hf Hf O O Hf O Hf O O O O Hf Hf O O O Hf O O O Hf O O Hf O O O Hf O O O O O O Hf O Hf O O O Hf O O Hf O O Hf O Gd O O O Gd O Gd O O O O O Gd Ge O Gd O Ge Gd O O", "tags": "111010011010001111101001000000111001010101100100101101010011110010001110222112122122121111221112111212121121212122121122212221212111212212121221111111111111111111111", "positions_angstrom": [[2.896, 5.671, 9.892], [2.003, 10.091, 18.092], [5.905, 10.45, 11.821], [3.048, 6.274, 8.378], [6.188, 6.196, 9.875], [3.704, 4.766, 5.913], [3.866, 1.414, 7.423], [6.602, 9.114, 11.326], [9.554, 4.618, 13.428], [5.513, 8.206, 5.298], [8.886, 6.44, 10.818], [8.765, 9.824, 6.231], [5.03, 0.634, 8.24], [2.208, 0.648, 5.474], [3.534, 9.946, 10.793], [7.728, 2.325, 12.753], [5.701, 7.423, 8.93], [8.15, 4.118, 15.583], [8.409, 1.332, 9.796], [8.962, 6.721, 6.422], [2.322, 4.835, 12.094], [8.94, 5.704, 7.702], [10.147, 10.12, 5.386], [3.136, 4.248, 10.805], [7.987, 1.631, 8.217], [7.657, 6.452, 5.451], [0.04, 3.918, 8.859], [5.44, 9.821, 7.349], [5.764, 9.775, 5.742], [8.961, 4.293, 8.498], [3.921, 8.461, 11.214], [5.082, 1.337, 15.313], [10.076, 9.705, 9.702], [3.611, 1.467, 5.823], [2.461, 5.691, 5.31], [6.522, 6.373, 13.038], [8.666, 0.412, 7.421], [9.116, 0.135, 10.631], [1.766, 6.825, 7.557], [0.923, 10.316, 9.023], [6.324, 6.992, 7.496], [7.982, 4.271, 9.773], [2.928, 10.198, 13.765], [6.371, 1.542, 8.29], [6.106, 6.777, 5.89], [8.233, 9.468, 11.364], [8.414, 3.063, 7.568], [5.112, 5.533, 5.487], [4.436, 0.325, 9.717], [1.471, 6.856, 5.948], [6.295, 8.709, 9.75], [9.795, 6.309, 15.465], [4.819, 0.511, 5.146], [4.559, 3.644, 11.16], [8.879, 8.308, 6.827], [6.968, 5.162, 12.051], [3.632, 4.993, 7.533], [3.628, 3.132, 5.5], [2.105, 9.884, 10.005], [0.645, 1.414, 9.11], [8.778, 5.332, 14.715], [6.55, 7.831, 12.334], [1.202, 9.896, 5.893], [1.726, 8.403, 5.413], [7.527, 5.608, 10.592], [1.096, 9.805, 7.497], [4.09, 7.516, 8.576], [7.354, 10.024, 5.414], [0.953, 7.389, 12.451], [0.05, 3.175, 11.299], [0.743, 2.838, 9.854], [10.402, 6.494, 5.68], [4.027, 9.452, 23.42], [9.284, 9.447, 23.432], [5.174, 0.699, 23.854], [5.477, 7.51, 18.205], [1.542, 4.342, 19.979], [0.248, 2.447, 22.035], [7.121, 9.014, 17.636], [5.499, 5.951, 22.035], [5.17, 4.202, 23.849], [4.274, 6.613, 19.43], [4.023, 5.948, 23.419], [8.03, 2.447, 21.849], [7.258, 9.591, 19.603], [1.365, 0.699, 22.317], [6.672, 4.009, 20.083], [0.084, 6.823, 17.199], [5.053, 6.047, 13.567], [7.891, 5.758, 19.65], [0.25, 9.449, 22.037], [8.025, 5.951, 21.848], [1.495, 0.538, 20.278], [8.939, 0.71, 16.71], [4.091, 1.838, 19.252], [1.36, 7.698, 22.313], [5.514, 2.963, 18.429], [3.386, 0.091, 19.487], [10.231, 2.224, 18.551], [2.734, 0.704, 23.792], [9.569, 2.476, 13.022], [10.427, 7.693, 23.847], [2.436, 6.205, 19.645], [5.169, 7.699, 23.85], [6.945, 7.657, 20.148], [9.098, 0.048, 19.621], [7.988, 0.699, 23.81], [7.738, 9.93, 15.954], [4.024, 2.448, 23.422], [3.27, 0.264, 12.252], [2.773, 5.946, 21.83], [1.424, 8.179, 16.001], [1.361, 4.197, 22.314], [2.778, 9.46, 21.832], [3.384, 8.624, 14.061], [5.505, 9.452, 22.04], [9.201, 2.78, 16.63], [9.233, 9.282, 14.842], [2.73, 4.2, 23.788], [9.282, 2.445, 23.432], [0.245, 5.946, 22.031], [7.597, 2.637, 18.025], [7.984, 7.7, 23.805], [6.615, 4.2, 22.331], [10.427, 4.196, 23.849], [9.252, 4.081, 19.991], [2.777, 2.447, 21.831], [10.128, 2.125, 14.925], [2.731, 7.701, 23.782], [5.03, 9.396, 19.157], [0.422, 9.565, 19.437], [1.867, 6.228, 17.791], [9.279, 5.945, 23.431], [6.318, 0.335, 14.907], [7.984, 4.198, 23.805], [8.034, 9.457, 21.849], [8.434, 2.146, 19.79], [10.431, 0.696, 23.852], [1.373, 7.863, 20.15], [6.619, 0.7, 22.334], [6.738, 0.924, 20.171], [5.504, 2.449, 22.041], [6.614, 7.7, 22.332], [6.824, 6.091, 18.028], [10.203, 9.061, 12.933], [7.568, 6.348, 14.271], [3.648, 0.582, 14.924], [5.028, 2.693, 14.362], [3.16, 6.906, 12.518], [10.399, 4.411, 17.308], [5.696, 2.091, 12.222], [1.324, 10.22, 14.006], [4.439, 7.522, 16.486], [9.946, 0.651, 11.95], [4.685, 4.327, 17.368], [5.261, 1.667, 16.855], [0.525, 10.207, 16.152], [0.188, 3.909, 18.968], [9.564, 6.462, 18.882], [4.527, 4.742, 15.313], [10.176, 8.821, 17.703], [2.97, 7.581, 15.545], [0.133, 5.521, 11.749], [2.311, 3.122, 9.981], [2.806, 6.017, 14.8]]}, "structure_after_r2SCAN": {"cell_angstrom": [10.5, 10.5, 29.0], "elements": "O O O Si O Si O Si O O O Si Si O Si O Si O O Si O O O Si Si O O O Si Si O Si O Si O Si O Si O Si O O Si O Si O O O O Si O O O O O O O O O O Si O Si O Si O O O O O Si O Hf Hf O Hf O O O O O O Hf O Hf Hf O Hf O Hf O O O O O Hf Hf Hf O O Hf O Hf O O O O Hf Hf O O O Hf O O O Hf O O Hf O O O Hf O O O O O O Hf O Hf O O O Hf O O Hf O O Hf O Gd O O O Gd O Gd O O O O O Gd Ge O Gd O Ge Gd O O", "tags": "111010011010001111101001000000111001010101100100101101010011110010001110222112122122121111221112111212121121212122121122212221212111212212121221111111111111111111111", "positions_angstrom": [[2.817, 5.686, 9.889], [1.57, 10.409, 17.905], [5.933, 10.513, 11.742], [3.048, 6.274, 8.378], [6.139, 6.196, 9.845], [3.704, 4.766, 5.913], [3.866, 1.414, 7.423], [6.55, 9.138, 11.258], [9.596, 4.647, 13.234], [5.513, 8.206, 5.298], [8.799, 6.489, 10.795], [8.765, 9.824, 6.231], [5.03, 0.634, 8.24], [2.208, 0.648, 5.474], [3.5, 10.028, 10.769], [7.778, 2.364, 12.818], [5.693, 7.44, 8.913], [8.034, 4.335, 15.303], [8.397, 1.335, 9.795], [8.962, 6.721, 6.422], [2.396, 4.793, 12.112], [8.94, 5.704, 7.702], [10.147, 10.12, 5.386], [3.159, 4.245, 10.781], [7.987, 1.631, 8.217], [7.657, 6.452, 5.451], [0.04, 3.918, 8.859], [5.44, 9.821, 7.349], [5.764, 9.775, 5.742], [8.961, 4.293, 8.498], [3.917, 8.549, 11.146], [4.822, 1.425, 15.236], [10.04, 9.716, 9.668], [3.611, 1.467, 5.823], [2.461, 5.691, 5.31], [6.452, 6.427, 12.976], [8.666, 0.412, 7.421], [9.076, 0.114, 10.626], [1.766, 6.825, 7.557], [0.888, 10.327, 9.008], [6.324, 6.992, 7.496], [7.985, 4.284, 9.779], [2.736, 10.338, 13.663], [6.371, 1.542, 8.29], [6.106, 6.777, 5.89], [8.194, 9.418, 11.325], [8.414, 3.063, 7.568], [5.112, 5.533, 5.487], [4.41, 0.372, 9.696], [1.471, 6.856, 5.948], [6.293, 8.744, 9.674], [9.811, 6.475, 15.159], [4.819, 0.511, 5.146], [4.617, 3.69, 11.037], [8.879, 8.308, 6.827], [6.853, 5.168, 12.015], [3.632, 4.993, 7.533], [3.628, 3.132, 5.5], [2.067, 9.939, 10.0], [0.635, 1.428, 9.037], [8.801, 5.464, 14.439], [6.337, 7.842, 12.206], [1.202, 9.896, 5.893], [1.726, 8.403, 5.413], [7.47, 5.618, 10.579], [1.096, 9.805, 7.497], [4.09, 7.516, 8.576], [7.354, 10.024, 5.414], [0.944, 7.388, 12.288], [0.106, 3.112, 11.269], [0.774, 2.818, 9.819], [10.402, 6.494, 5.68], [3.516, 9.851, 23.181], [8.773, 9.846, 23.193], [4.663, 1.098, 23.615], [5.074, 7.88, 18.071], [1.086, 4.762, 19.803], [-0.263, 2.846, 21.796], [6.726, 9.333, 17.525], [4.988, 6.35, 21.796], [4.659, 4.6, 23.61], [3.842, 6.964, 19.252], [3.512, 6.347, 23.18], [7.519, 2.846, 21.61], [6.757, 9.979, 19.433], [0.854, 1.098, 22.078], [6.196, 4.406, 19.863], [-0.275, 7.128, 16.967], [5.049, 6.096, 13.66], [7.446, 6.113, 19.422], [-0.26, 9.847, 21.798], [7.514, 6.349, 21.609], [0.997, 0.892, 20.051], [8.566, 1.013, 16.537], [3.64, 2.126, 19.087], [0.849, 8.096, 22.074], [5.159, 3.172, 18.332], [2.913, 0.406, 19.336], [9.858, 2.583, 18.415], [2.223, 1.102, 23.553], [9.624, 2.481, 12.995], [9.916, 8.092, 23.608], [2.009, 6.594, 19.456], [4.659, 8.098, 23.611], [6.478, 8.022, 19.936], [8.626, 0.386, 19.395], [7.477, 1.098, 23.571], [7.486, 10.121, 15.858], [3.514, 2.847, 23.183], [3.244, 0.381, 12.194], [2.262, 6.344, 21.591], [1.032, 8.445, 15.697], [0.85, 4.596, 22.076], [2.268, 9.858, 21.593], [3.147, 8.763, 13.928], [4.994, 9.851, 21.801], [8.909, 3.036, 16.498], [8.976, 9.494, 14.762], [2.219, 4.599, 23.549], [8.771, 2.843, 23.192], [-0.266, 6.345, 21.792], [7.269, 2.997, 17.843], [7.474, 8.098, 23.566], [6.104, 4.598, 22.092], [9.916, 4.595, 23.61], [8.79, 4.438, 19.805], [2.266, 2.845, 21.592], [10.104, 2.279, 14.949], [2.22, 8.1, 23.543], [4.582, 9.763, 19.002], [-0.047, 9.913, 19.206], [1.508, 6.644, 17.578], [8.768, 6.344, 23.192], [6.029, 0.417, 14.791], [7.473, 4.597, 23.566], [7.523, 9.855, 21.61], [8.061, 2.48, 19.607], [9.92, 1.095, 23.613], [0.908, 8.238, 19.936], [6.108, 1.099, 22.095], [6.282, 1.367, 19.91], [4.993, 2.848, 21.802], [6.104, 8.099, 22.093], [6.408, 6.465, 17.811], [10.063, 8.959, 12.966], [7.704, 6.578, 13.959], [3.367, 0.7, 14.897], [4.819, 2.727, 14.222], [3.149, 6.97, 12.447], [10.063, 4.741, 17.108], [5.734, 2.158, 12.193], [1.128, 10.412, 13.808], [3.997, 7.984, 16.434], [9.869, 0.634, 11.944], [4.333, 4.504, 17.246], [5.0, 1.847, 16.756], [0.273, 10.584, 15.964], [-0.261, 4.314, 18.794], [9.15, 6.74, 18.624], [4.134, 4.715, 15.157], [9.782, 9.121, 17.478], [2.609, 7.788, 15.434], [0.161, 5.543, 11.51], [2.335, 3.134, 9.926], [2.587, 6.22, 14.682]]}, "run_times": ["melt and quench of 2 cells with the learned potential PET-MAD, 64 runs (165 atoms): 3,140 to 6,475 s each on 4 vCPUs (AMD EPYC, Intel Xeon).", "r²SCAN relaxation in VASP, 128 runs (165 atoms): 1,196 to 7,557 s each on 16 vCPUs (AMD EPYC, Intel Xeon).", "HSE06 single point in VASP, 4 runs (165 atoms): 1,632 to 2,377 s each on 16 vCPUs (AMD EPYC)."]}